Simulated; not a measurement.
{"formula": "SnS2", "space_group": "P-3m1", "property": "the elastic constants, and the bulk, shear and Young's moduli, in a hybrid", "method": {"name": "small strains in a hybrid, starting from the crystal as relaxed in r²SCAN0", "program": "dft", "run_in": "r²SCAN0", "as_run": ["The DFT code strained the relaxed crystal in r²SCAN0. Its stresses are corrected for a coarse k-mesh by runs of r²SCAN."], "by_quantity": ["bulk modulus: r²SCAN0, Hill's mean"], "in_general": "The crystal is strained slightly along each independent direction, in the hybrid that relaxed it and its own magnetic order. Each cell's atoms are relaxed on a coarse k-mesh, and r²SCAN's change of stress on a fine one corrects for that, except in a magnetic or correlated insulator, or where a strain nearly closes r²SCAN's gap. The moduli are Hill's means at 0 K. The DFT code relaxes the crystal and each strained cell's atoms, and gives the stresses. Our own scripts combine them and fit the constants."}, "notes": ["The DFT code strained the relaxed crystal in r²SCAN0. Its stresses are corrected for a coarse k-mesh by runs of r²SCAN."], "caution": "Some of these results are doubtful; see the notes after them.", "structure": {"cell": {"a": 3.651, "c": 6.299}, "sites": [["Sn", "1a", 0, 0, 0], ["S", "2d", "1/3", "2/3", 0.2286]], "relaxed_in": "r²SCAN0", "starting_structure": "a measured one from the Crystallography Open Database"}, "values": {"bulk_modulus_in_GPa": 26, "shear_modulus_in_GPa": 17, "Young's_modulus_in_GPa": 42}, "notes_on_the_results": {"notes": ["Elastic constants in GPa (atoms relaxed under strains of about 1%, x along a and y in the plane of a and b): C₁₁ = 134, C₁₂ = 34.8, C₁₃ = 3.9, C₃₃ = 11.6, C₄₄ = 3.9, C₁₄ = −0.1.", "A polycrystal, by Hill's mean: bulk modulus 25.7 GPa, shear modulus 17.3 GPa, Young's modulus 42.4 GPa, Poisson's ratio 0.23. The crystal is so anisotropic that the mean is only a rough guide, since Reuss's and Voigt's bounds put the bulk modulus between 10.9 and 40.5 GPa and the shear modulus between 7.4 and 27.2 GPa.", "Held at the hybrid's lattice and not its own, and with its atoms relaxed, r²SCAN gives a bulk modulus of 26.3 GPa and a shear modulus of 17.2 GPa."]}, "run_times": {"this_calculation": ["r²SCAN relaxation in a fixed cell for the elastic constants, 5 runs (3 atoms, 288 k-points): from 8 s (4 steps) to 15 s (5 steps) on 4 vCPUs (AMD EPYC), summing to 64 s.", "r²SCAN0 relaxation in a fixed cell for the elastic constants, 4 runs (3 atoms, 75 k-points, 3 steps): 26 to 30 s each on 16 vCPUs (Intel Xeon), summing to 1.9 min.", "r²SCAN single point for the elastic constants, 8 runs (3 atoms): from 1 s (75 k-points) to 2 s (288 k-points) on 4 vCPUs (AMD EPYC), summing to 12 s.", "Together these used 35 vCPU-minutes."]}}